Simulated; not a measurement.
{"formula": "AuSb", "space_group": "Cm", "property": "Mössbauer parameters", "of": {"nucleus": "121Sb"}, "method": {"name": "r²SCAN", "program": "dft", "known_error": "In our tests its isomer shifts missed 16 measured ones by 0.5 mm/s on average, and its quadrupole couplings missed 83 measured ones of various elements, three of them Sb's, by 10% in the median."}, "notes": ["The parameters are for atoms at rest. Velocities are for the γ ray of 37.13 keV. The coupling is eQVzz, for the ground level's tabulated quadrupole moment Q of −543 mb (Stone, IAEA, INDC(NDS)-0833, 2021). A site's number counts its element's sites in the structure's order.", "The isomer shift is against InSb, from the density at the nucleus by a straight line that is fitted to the measured shifts of 16 sites. In our tests that line put InSb itself at +0.47 mm/s, and not at zero. How well it ranks similar crystals hasn't been tested.", "Spin–orbit coupling is left out, which can move the gradients at and beside Au and Sb. In our tests it moved some heavy elements' by next to nothing, and Bi's in Bi₂Se₃ by over half.", "Where the asymmetry is near 1, the signs and Vzz's axis say little."], "caution": "Some of these results are doubtful; see the notes after them.", "values": {"sites": {"Sb1": {"isomer_shift_mm_per_s": -1.83, "quadrupole_coupling_mm_per_s": 1.85, "Vzz_1e21_V_per_m2": -4.22, "asymmetry": 0.42, "Vzz_axis": "along b"}, "Sb2": {"isomer_shift_mm_per_s": -1.5, "quadrupole_coupling_mm_per_s": 2.1, "Vzz_1e21_V_per_m2": 4.79, "asymmetry": 0.98}, "Sb3": {"isomer_shift_mm_per_s": -2.96, "quadrupole_coupling_mm_per_s": 1.76, "Vzz_1e21_V_per_m2": 4.02, "asymmetry": 1.0}}, "mean_isomer_shift_mm_per_s": -2.09}, "structure": {"cell": {"a": 12.206, "b": 4.01, "c": 6.98, "beta": 124.41}, "sites": [["Au", "2a", 0, 0, 0], ["Au", "2a", 0.1712, 0, 0.5002], ["Au", "2a", 0.5016, 0, 0.4867], ["Sb", "2a", 0.3512, 0, 0.0105], ["Sb", "2a", 0.6419, 0, 0.9673], ["Sb", "2a", 0.8279, 0, 0.4884]], "relaxed_in": "r²SCAN", "starting_structure": "a calculated one from the Alexandria database"}, "ground_state": {"method": "r²SCAN", "program": "dft", "energy_above_hull_meV_per_atom": 39, "magnetic_order": "none"}, "notes_on_the_results": {"notes": ["At Sb1, a coarser mesh of k-points changes the quadrupole coupling by 0.10 mm/s.", "At Sb2 the asymmetry is so near 1 that the quadrupole coupling and Vzz have no sign.", "At Sb3, a coarser mesh of k-points changes the quadrupole coupling by 0.12 mm/s.", "At Sb3 the asymmetry is so near 1 that the quadrupole coupling and Vzz have no sign.", "By Löwdin's projections, Sb1's valence shell holds 1.81 s and 3.37 p electrons, of which the p orbital along the axis of Vzz holds 1.14 electrons, and the two across it 1.12 each on average; Sb2's valence shell holds 1.78 s and 3.37 p electrons, of which the p orbital along the axis of Vzz holds 1.15 electrons, and the two across it 1.11 each on average; Sb3's valence shell holds 1.88 s and 3.26 p electrons, of which the p orbital along the axis of Vzz holds 1.01 electrons, and the two across it 1.13 each on average. These counts move charge from anions to cations, so they compare only between sites with like neighbours, and to about 0.03 electron. In our tests an imbalance of under 0.2 electron followed the gradient poorly. In a few test crystals an s electron was worth about −19 mm/s of shift, and a p electron +1.", "The remaining notes are on the crystal's structure and ground state.", "Another structure of this formula, one from Alexandria in space group Fm-3m, lies 12 meV per atom below the crystal."]}, "run_times": {"this_property": ["r²SCAN single point with electric field gradients, 2 runs (6 atoms): 34 s (1,536 k-points) and 78 s (2,800 k-points) on 16 vCPUs (Intel Xeon).", "r²SCAN single point (6 atoms, 576 k-points): 1.7 min on 4 vCPUs (Intel Xeon).", "Together these used 37 vCPU-minutes."]}}